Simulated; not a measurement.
{"formula": "La6RhIr3", "space_group": "P2_1/m", "property": "electric field gradients and quadrupole couplings", "method": {"name": "r²SCAN", "program": "dft", "known_error": "These runs use's own PAW data, which differ from the ground state's."}, "notes": ["The gradients are for atoms at rest. Vzz is the tensor's principal value of largest size. A coupling is the size of eQVzz/h, for the isotope's tabulated quadrupole moment Q (Stone, IAEA, INDC(NDS)-0833, 2021). A site's number counts its element's sites in the structure's order.", "Spin–orbit coupling is left out, which can move the gradients at and beside Ir. In our tests it moved some heavy elements' by next to nothing, and Bi's in Bi₂Se₃ by over half."], "caution": "Some of these results are doubtful; see the notes after them.", "values": {"sites": {"La1": {"Vzz_1e21_V_per_m2": -2.11, "asymmetry": 0.51, "isotope": "139La", "quadrupole_coupling_size_MHz": 10.5, "highest_NQR_line_MHz": 2.2}, "La2": {"Vzz_1e21_V_per_m2": 3.46, "asymmetry": 0.28, "isotope": "139La", "quadrupole_coupling_size_MHz": 17.2, "highest_NQR_line_MHz": 3.66}, "La3": {"Vzz_1e21_V_per_m2": 5.86, "asymmetry": 0.57, "isotope": "139La", "quadrupole_coupling_size_MHz": 29.2, "highest_NQR_line_MHz": 6.04}, "La4": {"Vzz_1e21_V_per_m2": 10.3, "asymmetry": 0.26, "isotope": "139La", "quadrupole_coupling_size_MHz": 51.3, "highest_NQR_line_MHz": 10.9}, "La5": {"Vzz_1e21_V_per_m2": 4.34, "asymmetry": 0.44, "isotope": "139La", "quadrupole_coupling_size_MHz": 21.6, "highest_NQR_line_MHz": 4.53}, "La6": {"Vzz_1e21_V_per_m2": 8.44, "asymmetry": 0.2, "isotope": "139La", "quadrupole_coupling_size_MHz": 42.0, "highest_NQR_line_MHz": 8.97}, "Rh": {"Vzz_1e21_V_per_m2": -6.41, "asymmetry": 0.43}, "Ir1": {"Vzz_1e21_V_per_m2": -8.75, "asymmetry": 0.81, "Vzz_axis": "at 60° to its shortest bond (to La)", "isotope": "191Ir", "quadrupole_coupling_size_MHz": 173, "highest_NQR_line_MHz": 95.2}, "Ir2": {"Vzz_1e21_V_per_m2": 5.37, "asymmetry": 0.55, "Vzz_axis": "along b", "isotope": "191Ir", "quadrupole_coupling_size_MHz": 106, "highest_NQR_line_MHz": 55.6}, "Ir3": {"Vzz_1e21_V_per_m2": -21.8, "asymmetry": 0.49, "Vzz_axis": "at 78° to its shortest bond (to La)", "isotope": "191Ir", "quadrupole_coupling_size_MHz": 430, "highest_NQR_line_MHz": 223}}}, "structure": {"cell": {"a": 11.949, "b": 4.213, "c": 12.159, "beta": 110.02}, "sites": [["La", "2e", 0.0491, 0.25, 0.3981], ["La", "2e", 0.1008, 0.25, 0.9401], ["La", "2e", 0.3976, 0.25, 0.5543], ["La", "2e", 0.5731, 0.25, 0.9021], ["La", "2e", 0.7173, 0.25, 0.2409], ["La", "2e", 0.7606, 0.25, 0.7263], ["Rh", "2e", 0.4532, 0.25, 0.3134], ["Ir", "2e", 0.0646, 0.25, 0.1691], ["Ir", "2e", 0.3402, 0.25, 0.9211], ["Ir", "2e", 0.7983, 0.25, 0.4942]], "relaxed_in": "r²SCAN", "starting_structure": "a calculated one from the Alexandria database"}, "ground_state": {"method": "r²SCAN", "program": "dft", "energy_above_hull_meV_per_atom": 21, "magnetic_order": "none"}, "notes_on_the_results": {"notes": ["By Löwdin's projections in the DFT code, Ir1's d orbitals hold 8.17 electrons, and dxy + dx²−y² − (dxz + dyz)/2 − dz² is −0.04, with z along the axis of Vzz; Ir2's d orbitals hold 8.13 electrons, and dxy + dx²−y² − (dxz + dyz)/2 − dz² is +0.01, with z along the axis of Vzz; Ir3's d orbitals hold 8.14 electrons, and dxy + dx²−y² − (dxz + dyz)/2 − dz² is −0.01, with z along the axis of Vzz. These counts move charge from anions to cations, so they compare only between sites with like neighbours, and to about 0.03 electron. A positive imbalance makes Vzz more positive, but uneven p orbitals, which aren't counted, often outweigh it.", "The gradient at Ir1, Ir2 and Ir3 is less sure than the known error says.", "At La1, La2, La3, La4, La5, La6 and Rh, a coarser mesh of k-points may change the gradient by up to a quarter, or by 0.04 × 10²¹ V/m² where it is small.", "Where the asymmetry is near 1, Vzz's sign and axis say little."]}, "run_times": {"this_property": ["r²SCAN single point with electric field gradients (20 atoms, 360 k-points): 2.6 min on 16 vCPUs (Intel Xeon).", "r²SCAN single point with electric field gradients on a coarser k-mesh as a check (20 atoms, 144 k-points): 89 s on 4 vCPUs (Intel Xeon).", "r²SCAN single point (20 atoms, 144 k-points): 48 s on 16 vCPUs (Intel Xeon).", "Together these used 60 vCPU-minutes."]}}